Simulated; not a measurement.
{"formula": "KGaZrBr6", "space_group": "P-31c", "property": "electric field gradients and quadrupole couplings", "method": {"name": "r²SCAN+rVV10", "program": "dft", "known_error": "In our tests on 74 crystals, 83 quadrupole couplings of various elements lay typically 10% from the measured ones, and within 25% four times in five, though small ones can be far off."}, "notes": ["The gradients are for atoms at rest. Vzz is the tensor's principal value of largest size. A coupling is the size of eQVzz/h, for the isotope's tabulated quadrupole moment Q (Stone, IAEA, INDC(NDS)-0833, 2021).", "The remaining notes are on the crystal's structure and ground state.", "The gap of a halide in r²SCAN+rVV10 is typically 25 to 35% too narrow, by our tests."], "caution": "Some of these results are doubtful; see the notes after them.", "values": {"sites": {"K": {"Vzz_1e21_V_per_m2": 0.24, "asymmetry": 0.0, "isotope": "39K", "quadrupole_coupling_size_MHz": 0.35, "highest_NQR_line_MHz": 0.175}, "Ga": {"Vzz_1e21_V_per_m2": 0.73, "asymmetry": 0.0, "isotope": "69Ga", "quadrupole_coupling_size_MHz": 3.02, "highest_NQR_line_MHz": 1.51}, "Zr": {"Vzz_1e21_V_per_m2": 0.056, "asymmetry": 0.0, "isotope": "91Zr", "quadrupole_coupling_size_MHz": 0.237, "highest_NQR_line_MHz": 0.071}, "Br": {"Vzz_1e21_V_per_m2": 11.3, "asymmetry": 0.98, "isotope": "79Br", "quadrupole_coupling_size_MHz": 84.7, "highest_NQR_line_MHz": 48.7}}}, "structure": {"cell": {"a": 7.466, "c": 12.864}, "sites": [["K", "2b", 0, 0, 0], ["Ga", "2c", "1/3", "2/3", 0.25], ["Zr", "2d", "2/3", "1/3", 0.25], ["Br", "12i", 0.039, 0.3844, 0.632]], "relaxed_in": "r²SCAN+rVV10", "starting_structure": "a calculated one from the Alexandria database"}, "ground_state": {"method": "r²SCAN+rVV10", "program": "dft", "energy_above_hull_meV_per_atom": 56, "magnetic_order": "none"}, "notes_on_the_results": {"notes": ["By Löwdin's projections, Br's p orbital along the axis of Vzz holds 1.73 electrons, and the two across it 1.83 each on average. These counts move charge from anions to cations, so they compare only between sites with like neighbours, and to about 0.03 electron. In our tests an imbalance of under 0.2 electron followed the gradient poorly.", "Where the asymmetry is near 1, Vzz's sign and axis say little."]}, "run_times": {"this_property": ["r²SCAN+rVV10 single point with electric field gradients (18 atoms, 75 k-points): 11 s on 16 vCPUs (Intel Xeon).", "r²SCAN+rVV10 single point (18 atoms, 75 k-points): 7 s on 16 vCPUs (AMD EPYC).", "Together these used 4.8 vCPU-minutes."]}}